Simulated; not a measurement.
{"formula": "Lu2Si2O7", "space_group": "C2/m", "property": "point defect", "of": {"defect": "P on Si's site"}, "method": {"name": "DD-RSH-CAM supercell at one k-point, with the atoms relaxed from where r²SCAN left them after a search in PBEsol, and corrected for its size, with r²SCAN's changes of energy in a larger supercell of 132 atoms", "program": "VASP 6.6.1, with our DFT code for the band gap and the permittivities, and pydefect 0.10.1 for the correction", "known_error": "Seventeen donors' levels were 0.19 eV from measured ones on average, but the six deeper than 0.1 eV were 0.4 off and the worst 1.7; those tests had no larger supercell and no relaxation in the hybrid."}, "notes": ["Charges from +1 to −1 were calculated, in a supercell of 66 atoms whose images lie 9.5 Å apart. There, at one mean-value k-point, away from Γ, VASP relaxed twelve defect structures with PBEsol, and then, with r²SCAN, the best at each charge that the defect held. A relaxation stops, often at its first step in the second functional, once it is predicted to gain under 4 meV more in the first or 8 meV in the second, and that gain is counted. One that runs out of steps may have up to 50 meV left. The size correction (after Kumagai and Oba) uses a static permittivity of 7.8 to 9.3 by axis.", "Only the nearest neighbours are listed, so longer bonds may be left out.", "In our tests on nine oxides of Zn, Cd or main-group metals, DD-RSH-CAM's gap was always wider than the measured one, by 0.7 eV on average. So this gap may be too wide, and levels may lie nearer one edge or both than is given.", "The remaining notes are on the crystal's structure and ground state.", "The gap in r²SCAN is typically 20 to 30% too narrow, by our tests."], "structure": {"cell": {"a": 6.758, "b": 8.831, "c": 4.727, "beta": 102.09}, "sites": [["Lu", "4g", 0, 0.3076, 0], ["Si", "4i", 0.22, 0, 0.4113], ["O", "2c", 0, 0, 0.5], ["O", "4i", 0.3846, 0, 0.7153], ["O", "8j", 0.2362, 0.1515, 0.2197]], "relaxed_in": "r²SCAN", "starting_structure": "a measured one from the Crystallography Open Database"}, "values": {"host_band_gap_eV": 8.55, "stable_charges": [1, -1], "transition_levels": [{"charges": "+1/-1", "above_valence_band_eV": 7.09, "below_conduction_band_eV": 1.45}]}, "ground_state": {"method": "r²SCAN", "program": "our DFT code", "energy_above_hull_meV_per_atom": 0, "magnetic_order": "none"}, "notes_on_the_results": {"notes": ["VASP then relaxed the perfect cell and four of the defect's structures in DD-RSH-CAM, on the same lattice. The perfect cell's atoms moved by up to 0.02 Å, which gained 0.19 eV, and the defect's structures were given the same moves beforehand. The valence-band top is the perfect cell's highest level, moved by r²SCAN's step from its k-point to the true top. The gap of 8.55 eV is DD-RSH-CAM's by our DFT code on r²SCAN's structure, less the 0.02 eV by which relaxing narrowed it at the cell's k-point. DD-RSH-CAM's share of exact exchange falls from 100% at short range to 32% at long range, which is the inverse of the crystal's electronic permittivity, and is half way between at 0.3 Å.", "With r²SCAN, VASP also relaxed the states that are stable or nearly so in a larger supercell, of 132 atoms whose images lie 12.6 Å apart, and corrected them likewise. That changed their energies by +0.02 eV at +1, −0.01 eV at 0 and 0.00 eV at −1. DD-RSH-CAM wasn't run in that cell, and its energies at those charges are given the same changes.", "As the Fermi level rises through the gap, the defect's charge goes from +1 to −1. (+1/−1) lies 7.09 eV above the valence-band top and 1.45 eV below the conduction-band bottom. It takes more than one electron at once (negative U), and there the charge 0 lies 0.98 eV higher.", "Counting from the valence-band top, the study from r²SCAN's energies, in HSE06's gap of 6.5 eV, has (+1/−1) at 5.29 eV. That puts (+1/−1) 1.25 eV below HSE06's conduction-band bottom.", "At a charge of +1, it has 4 O at 1.51 Å, where Si had 4 O at 1.62 Å. At a charge of −1, it has 3 O at 1.61 Å, where Si had 4 O at 1.62 Å (of which 1 O is now 2.32 Å away), and lies 0.3 Å off the site, and one O atom has moved 1.2 Å off its site.", "The defect's own relaxation in DD-RSH-CAM gained 0.02 eV at +1, 0.04 eV at 0 and 0.09 eV at −1."]}, "run_times": {"this_property": ["Our DFT code, r²SCAN DFPT permittivity and Born charges with their ground state (11 atoms, 75 k-points, further k-points of its own for the field's response): 10 s on 16 vCPUs (AMD EPYC).", "Our DFT code, RPA@r²SCAN dielectric matrix at one q-point with its ground state (11 atoms, 5 k-points, 1,238 empty bands, 150 eV screening cutoff): 14 s on 16 vCPUs (AMD EPYC).", "Our DFT code, DD-RSH-CAM single point (11 atoms, 36 k-points): 29 s on 16 vCPUs (AMD EPYC).", "Our DFT code, DD-RSH-CAM's screened stand-in single point with band energies (11 atoms, 36 k-points, bands at 4 k-points): 48 s on 16 vCPUs (AMD EPYC).", "Our DFT code, r²SCAN single point (11 atoms, 75 k-points): 6 s on 4 vCPUs (Intel Xeon 6975P-C).", "Our DFT code, HSE06 single point with band energies (11 atoms, 36 k-points, bands at 4 k-points): 41 s on 16 vCPUs (AMD EPYC).", "Our DFT code, r²SCAN single point with band energies (11 atoms, 144 k-points, bands at 4 k-points): 12 s on 4 vCPUs (AMD EPYC).", "Our DFT code, r²SCAN DFPT Γ-point phonons, permittivity and Born charges with their ground state (11 atoms, 75 k-points, further k-points of its own for the field's response): 27 s on 16 vCPUs (AMD EPYC).", "pydefect, finite-size charge corrections, 21 runs: 2 to 5 s each on 4 vCPUs, summing to 50 s.", "Its runs, timed or not, include those on the perfect crystal, and the semilocal search for the defect's structures."]}}